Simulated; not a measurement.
{"formula": "TlBe2NpCl8", "space_group": "R-3", "property": "band gap", "method": {"name": "HSE06, without phonons or spin–orbit coupling", "program": "dft", "known_error": "We have no test on such magnets, and in our tests on four magnetic dioxides of actinides HSE06 missed the measured gap by 0.3 eV on average."}, "notes": ["The least direct gap is taken within one spin.", "Spin–orbit coupling, which is left out, splits a partly filled f shell, and may change this gap markedly.", "Coordinates of k are in the reciprocal axes of the conventional cell.", "The remaining notes are on the crystal's structure and ground state.", "A partly filled 5f shell has several states in r²SCAN, and a calculation can end in one that is up to 0.1 eV per atom above the lowest, with another gap and another ranking of the magnetic orders.", "The ground state's moments on neptunium are the spins alone, without the orbital moments that spin–orbit coupling brings. The real moments on neptunium, and their order, may be quite different, or they may vanish.", "r²SCAN puts the filled 5f levels of neptunium too high and the empty ones too low, so the real gap may be much wider than r²SCAN's, as it was by 1.5 to 2 eV in our tests of three dioxides.", "r²SCAN+rVV10 can choose the wrong magnetic order, or give one to a crystal that really has none."], "caution": "The crystal's structure or ground state is in some doubt; see the notes after the results.", "values": {"band_gap_eV": 3.84, "gap_type": "indirect", "valence_top_at": "zone-boundary point k = (0, 0, 1.5)", "conduction_bottom_at": "zone-boundary point k = (0, 0.5, 1)", "least_direct_gap_eV": 3.87, "least_direct_gap_at": "zone-boundary point k = (0, 0, 1.5)", "band_gap_with_spin_orbit_eV": null}, "structure": {"cell": {"a": 6.122, "c": 27.071}, "sites": [["Tl", "3a", 0, 0, 0], ["Be", "6c", 0, 0, 0.2563], ["Np", "3b", 0, 0, 0.5], ["Cl", "6c", 0, 0, 0.3276], ["Cl", "18f", 0.0205, 0.323, 0.7719]], "relaxed_in": "r²SCAN+rVV10", "starting_structure": "a calculated one from the Alexandria database"}, "ground_state": {"method": "r²SCAN+rVV10", "program": "dft", "energy_above_hull_meV_per_atom": 62, "band_gap_eV": 1.91, "band_gap_with_spin_orbit_eV": 1.86, "magnetic_order": "ferromagnetic", "kind_of_order_is_decided_in_this_method": false}, "notes_on_the_results": {"notes": ["Both edges belong to the majority spin.", "HSE06 with spin–orbit coupling isn't set up here for magnets. The change that the coupling makes in r²SCAN+rVV10 would leave a gap of 3.79 eV, but what it does to this partly filled shell there needn't hold in HSE06.", "The remaining notes are on the crystal's structure and ground state.", "The magnetic order is undecided, since the lowest states are too close to rank with confidence."]}, "run_times": {"this_property": ["HSE06 single point, 2 runs (12 atoms, 32 k-points, spin-polarised): 1.9 to 2.0 min each on 16 vCPUs (Intel Xeon).", "PBEsol+U single point, 2 runs (12 atoms, 16 k-points, spin-polarised): 8 to 14 s each on 4 vCPUs (Intel Xeon).", "PBEsol+U search for the lowest filling of the orbitals (12 atoms, 16 k-points, spin-polarised, light settings): 11 s on 4 vCPUs (Intel Xeon).", "Together these used 63 vCPU-minutes."]}}